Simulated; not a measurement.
{"title": "Selective deposition: a molecule's loss from a full layer of BuPO₃H₂ [butylphosphonic acid] on amorphous Ta₂O₅ with 4.7 OH per nm², by H₂O [water]", "notation": "A star marks what is bound to the surface. Where an atom or a bond is called the face's, it may be the layer's.", "scope": "Only a few sorts of loss were searched, and “the by-product” is whatever leaves the layer. No other isomer of what leaves was searched.", "series": [{"series": "Selective deposition: a molecule's loss from a layer of BuPO₃H₂ [butylphosphonic acid] on each surface, by H₂O [water]", "what_changes": "the surface"}, {"series": "Selective deposition: a molecule's loss from a layer of each inhibitor on amorphous Ta₂O₅ with 4.7 OH per nm², by H₂O [water]", "what_changes": "the inhibitor"}, {"series": "Selective deposition: a molecule's loss from a layer of BuPO₃H₂ [butylphosphonic acid] on amorphous Ta₂O₅ with 4.7 OH per nm², by each co-reactant", "what_changes": "the co-reactant"}], "method": {"slab": "The slab was cut from a glass that the learned potential PET-MAD-S 1.6 quenched from the melt, and that r²SCAN+rVV10 relaxed to zero stress. Its lower part is held, and carries three split water molecules. That potential placed the water, and annealed the slab, and r²SCAN+rVV10 then chose among several forms. It carries a layer of PC₄H₁₀O₃ from BuPO₃H₂, held by O–Ta bonds, in place of some of the face's OH (BuPO₃H₂ + OH* → PC₄H₁₀O₃* + H₂O), with 6 in the cell, or 4.7 per nm². Learned potentials proposed that packing, and it's full by our own criterion. For each sort of loss up to three molecules were tried, from the half that the potential finds better held (or the nearest pairs, for a disulfide), and the easiest is given. A weaker one may go sooner, and the last ones later. For this record DFT relaxed all but the 49 held atoms of the slab's 198 (Ta₂₄P₆C₂₄H₆₆O₇₈), in a periodic cell of 11.13 by 11.42 Å at 92° (1.27 nm²) that is 35 Å high.", "dft": "Plane-wave PAW DFT, with a cutoff of 540 eV (around which the plane waves fade out), the Γ point alone, Gaussian smearing of 0.01 eV and a dipole correction. Each gas is one molecule in a box, at the same cutoff. Structures were converged on r²SCAN+rVV10's own forces, to 0.03 eV/Å unless a doubt says otherwise, by our optimiser, in which a learned potential only chooses the next point. Each energy is then a single point with a search for lower electronic states, magnetic ones included. The values in HSE06-D3(BJ), optB88-vdW, rev-vdW-DF2 and ωB97M-V are such single points on r²SCAN+rVV10's structures, and not those methods' own minima or saddles.", "search_for_poses": "The bound state is the lowest unreacted one that the searches for reactions met, so only places near the reacting sites were tried.", "search_for_reactions": "The sorts of reaction were chosen by rule, from the molecule's groups and the face's sites. Each was searched with the potential PET-MAD (PET-MAD-S 1.6, learned from r²SCAN without spin), with D3(BJ) added, from many docked starts at a few sites of each kind, by climbing from half-made bonds and by driving them. DFT followed the likeliest paths of the likeliest sorts, going by their tops and by how firmly their products are held. A product is its own path's, and a lower one may lie at another site. No barrier was searched for between the gas, the bound state and a path's own start. A lower path, or another reaction altogether, may exist.", "warnings": "The optimiser's points go through the program's interface for dynamics, which can warn of a trajectory's energy whenever the search jumps to an unrelated structure. A real change of electronic state at a given structure shows against its single point, and is then listed as a doubt.", "states": "All of these are r²SCAN+rVV10's, unless a key names another method. An atom's number is its place in the cell, and a bonded neighbour is any atom within about 1.3 times the sum of the covalent radii, which at a saddle can be a mere contact. Energies count from the surface before the step, with any arriving gas far away. An imaginary wavenumber is from DFT's curvature along a direction that the optimiser's model gave, so its size is a lower limit. A slab's gap and edges are those of the whole thin slab at its k-points, surface states and underside included, so they aren't the material's own. Where a molecule has no bound empty level, its LUMO is a state of its box. The dipole is the whole cell's, and is positive where its positive end is on top. Positions are those of the molecule and the atoms that hold it, with the vacuum along +z."}, "known_errors": ["This method's transition states missed our check against measurements: r²SCAN+rVV10 put 18 of 19, mostly of small molecules on silicon and metals, lower against the gas than experiments do, and was off by 0.38 eV on average (76% of their mean size, or 3.7 decades in a rate at 250 °C), and rev-vdW-DF2 by 0.30 eV (59%). A second check judged r²SCAN+rVV10's mean errors by pass marks that we fixed beforehand. Its measurements are mostly of small molecules, and its desorptions mostly of weakly bound ones, near 200 K. The 55 free-energy barriers to desorption from metals were 22% off, mostly too high, which passes, but is no better than guessing one value for all (rev-vdW-DF2 was 30% off, mostly too low, and misses). Without Au and Ag r²SCAN+rVV10's error is 32%, which would miss. The 31 on bare oxides and graphite were 18% off, which passes (rev-vdW-DF2 was 29% off, and misses). The 20 prefactors of desorption were 1.5 decades off, mostly too high, which only just passes, but is no better than guessing one value for all. The 16 free-energy barriers to a first reaction on metals were 26% off, mostly too low, which misses (rev-vdW-DF2 was 26% off, mostly too low, and misses). The 14 free-energy barriers to a layer's decomposition on metals were 51% off, mostly too high, which misses, and is no better than guessing one value for all (rev-vdW-DF2 was 50% off, and misses). The worst was four times too high, in a perfect layer that left its fragments no free site, and 3 more layers gave no value. The 10 chances that a precursor reacts at a collision were 4.2 decades off, too high in 8, which misses, and is no better than guessing one value for all (rev-vdW-DF2 was 4.0 decades off, too high in 8, and misses). About half of those references are our estimates from the dose that saturates a face, whereas the calculation is for its best site. The 12 chances that H₂ or CH₄ reacts at a collision with a metal were 1.6 decades off, too high in 12, which passes (rev-vdW-DF2 was 1.0 decades off, too high in 10, and passes). The 43 full layers' densities were 27% off, which misses. On metals the outcome was right for 42 of 43 molecules that react on heating, and 18 of 27 that leave whole, which misses. Another 5 of its slowest cases hadn't ended. No rate was checked for a precursor of Mo, Ru or Hf, on a native oxide, or for any precursor on a layer.", "Outside the rates, energies are electronic ones, extrapolated to no smearing, with no zero-point, thermal or entropy terms and no spin–orbit coupling. They hold for this slab and coverage, and the slab's size wasn't varied for this case.", "The layer is one small, perfect patch, and its neighbours' rearranging adds noise to every energy. A molecule beside a gap, a step or an earlier loss may go much sooner. One that has made further bonds to the face or to its neighbours, which this layer leaves out, may go much later.", "These are calculated steps on ideal slabs, and no forecast of whether or where a film grows, even where the methods agree. A rule that we built on such steps called 22 of 50 published cases of selective deposition rightly (44%), where always saying “no selectivity” gets 25.", "The Ta₂O₅ slab isn't in its lowest form. The values here count from the slab as it was prepared, unless they say otherwise."], "doubts": ["This is one patch of 1.3 nm² of one glass, whose sites differ from each other and from other patches'.", "Some of these results are doubtful; see the notes after them."], "binding": {"reference": "The binding counts from another form of the surface, 0.12 eV below the prepared one in r²SCAN+rVV10, which was met in this search, so that the surface's own rearrangement isn't taken for binding. “The surface alone” below is that form, whose levels and dipole can differ from the prepared one's.", "value": {"quantity": "adsorption energy, which is negative where it binds. With its sign turned it's the barrier to desorption, if none lies in the way of adsorption", "eV": {"r²SCAN+rVV10": -0.64, "HSE06-D3(BJ)": -0.55, "optB88-vdW": -0.65, "rev-vdW-DF2": -0.56, "ωB97M-V": -0.58}, "agreement": "The slab's 5 methods with dispersion agree on the sign, and span 0.10 eV, or 16% of r²SCAN+rVV10's value."}, "held_by": "1 hydrogen bond between its O and the face's H and 2 hydrogen bonds between its H and the face's O", "shortest_distances_Å": {"its O to the face's H": 1.59, "its H to the face's O": 1.81}, "states": {"the surface alone": {"bonded_neighbours_Å": {"O66": "Ta57 1.91, Ta72 1.95", "H198": "O188 1.01"}, "bader_charges_e": {"O66": -1.15, "H198": 0.67}, "gap_eV": {"r²SCAN+rVV10": 3.67, "HSE06-D3(BJ)": 4.8}, "band_edges_from_the_vacuum_eV": {"r²SCAN+rVV10": {"highest_filled": -6.08, "lowest_empty": -2.41}, "HSE06-D3(BJ)": {"highest_filled": -6.84, "lowest_empty": -2.04}}, "dipole_e_Å": 0.77}, "the free molecule": {"bonded_neighbours_Å": {"O199": "H200 0.96, H201 0.96", "H200": "O199 0.96"}, "bader_charges_e": {"O199": -1.13, "H200": 0.57}, "homo_lumo_gap_eV": {"r²SCAN+rVV10": 7.22, "HSE06-D3(BJ)": 7.97}}, "the bound molecule": {"bonded_neighbours_Å": {"O66": "Ta57 1.93, Ta72 1.97", "H198": "O188 1.01", "O199": "H201 0.97, H200 0.98", "H200": "O199 0.98"}, "bader_charges_e": {"O66": -1.19, "H198": 0.68, "O199": -1.22, "H200": 0.63, "sum over the atoms from the gas": 0.02}, "gap_eV": {"r²SCAN+rVV10": 3.68, "HSE06-D3(BJ)": 4.8}, "dipole_e_Å": 0.6}}, "vibrations": {"method": "r²SCAN+rVV10, harmonic, with imaginary wavenumbers written as negative", "moving_atoms": "H3O3", "zero_point_energy_less_the_reactants_eV": 0.09, "wavenumbers_per_cm": [3753, 3517, 2787, 1616, 1157, 892, 874, 672, 620, 546, 463, 419, 374, 355, 281, 221, 149, 120]}, "positions_Å": "Ta57 6.66 5.73 14.30; O66 6.57 4.21 15.48; Ta72 8.35 3.75 16.18; O188 3.20 6.07 18.26; H198 3.75 5.45 17.69; O199 4.13 4.19 16.80; H200 4.97 4.07 16.32; H201 3.42 4.07 16.15"}, "reactions": [{"sort": "the group's replacement by the co-reactant", "equation": "C₄H₁₀O₃P* + H₂O → BuPO₃H₂ + OH*", "reacting_bonds": {"where_the_path's_search_began": "at a Ta atom bonded to six O, for the first molecule that was tried", "bonds_to_form": ["H200–O115", "O199–Ta77"], "bonds_to_break": ["O199–H200"], "bonds_free_to_break_or_stay": ["O114–Ta60", "O115–Ta77"]}, "outcome": "No barrier was found along this path. DFT followed it downhill to the reacted state. It starts 0.25 eV below the reactants apart, with the gas's nearest atom 1.4 Å from one of the surface's. That took a rough scan of the bonds' lengths out of a shallow minimum, which rose by no more than 0.02 eV. The gas can also stay whole, as the adsorbed complex, and the barrier from that is unknown.", "doubts": ["Some of these results are doubtful; see the notes after them."], "reference": "Its energies count from another form of the surface, 0.12 eV below the prepared one in r²SCAN+rVV10.", "values": [{"quantity": "reaction energy with all the products on the surface, from the reactants apart", "eV": {"r²SCAN+rVV10": -0.45, "HSE06-D3(BJ)": -0.34, "optB88-vdW": -0.33, "rev-vdW-DF2": -0.28, "ωB97M-V": -0.39}, "agreement": "The slab's 5 methods with dispersion agree on the sign, and span 0.17 eV, or 38% of r²SCAN+rVV10's value."}, {"quantity": "reaction energy with the by-product in the gas, from the reactants apart", "eV": {"r²SCAN+rVV10": 1.46, "HSE06-D3(BJ)": 1.58, "optB88-vdW": 1.47, "rev-vdW-DF2": 1.19, "ωB97M-V": 1.64}, "agreement": "The slab's 5 methods with dispersion agree on the sign, and span 0.45 eV, or 31% of r²SCAN+rVV10's value."}, {"quantity": "desorption energy of the by-product, which includes the surface's relaxation afterwards, with no barrier searched for", "eV": {"r²SCAN+rVV10": 1.91, "HSE06-D3(BJ)": 1.92, "optB88-vdW": 1.81, "rev-vdW-DF2": 1.46, "ωB97M-V": 2.03}, "agreement": "The slab's 5 methods with dispersion agree on the sign, and span 0.57 eV, or 30% of r²SCAN+rVV10's value."}], "notes": ["The search met a form of the surface 0.12 eV below the one that it began from, and energies count from the lower. A state that doesn't share that form may be too high by about as much."], "states": [{"state": "the path's start", "is": "a minimum", "energy_eV": -0.25, "lengths_Å": {"H200–O115": 1.41, "O199–Ta77": 2.45, "O199–H200": 1.04, "O114–Ta60": 2.09, "O115–Ta77": 2.43}, "other_bonds_since_the_reactants": "Ta81–O199 formed"}, {"state": "the path's end", "is": "a minimum", "energy_eV": -0.45, "lengths_Å": {"H200–O115": 1.02, "O199–Ta77": 2.24, "O199–H200": 1.49, "O114–Ta60": 2.12, "O115–Ta77": 3.3}, "bonded_neighbours_Å": {"Ta60": "O50 1.92, O53 1.93, O78 1.97, O69 1.98, O70 2.04, O114 2.12", "Ta77": "O69 1.83, O68 1.84, O67 1.94, O133 2.03, O150 2.11, O199 2.24", "O114": "P113 1.51, Ta60 2.12", "O115": "H200 1.02, P113 1.54", "O199": "H201 0.97, Ta81 2.22, Ta77 2.24", "H200": "O115 1.02"}, "bader_charges_e": {"Ta60": 3.08, "Ta77": 3.04, "O114": -1.5, "O115": -1.5, "O199": -1.28, "H200": 0.67}, "gap_eV": {"r²SCAN+rVV10": 3.71, "HSE06-D3(BJ)": 4.83}, "dipole_e_Å": 0.86, "other_bonds_since_the_reactants": "Ta81–O199 formed"}, {"state": "the surface after the step", "is": "a minimum", "lengths_Å": {"O199–Ta77": 2.21}, "bonded_neighbours_Å": {"Ta60": "O50 1.84, O53 1.92, O69 1.95, O78 1.95, O70 1.99", "Ta77": "O68 1.85, O69 1.87, O67 1.96, O133 2.01, O150 2.12, O199 2.21", "O199": "H201 0.97, Ta81 2.14, Ta77 2.21"}, "bader_charges_e": {"Ta60": 2.99, "Ta77": 3.06, "O199": -1.27}, "gap_eV": {"r²SCAN+rVV10": 3.74, "HSE06-D3(BJ)": 4.85}, "band_edges_from_the_vacuum_eV": {"r²SCAN+rVV10": {"highest_filled": -6.36, "lowest_empty": -2.63}, "HSE06-D3(BJ)": {"highest_filled": -7.13, "lowest_empty": -2.28}}, "dipole_e_Å": 0.62, "other_bonds_since_the_reactants": "Ta81–O199 formed"}, {"state": "the leaving gas", "is": "a molecule of PC₄H₁₁O₃", "lengths_Å": {"H200–O115": 0.96}, "bonded_neighbours_Å": {"O114": "P113 1.47", "O115": "H200 0.96, P113 1.60", "H200": "O115 0.96"}, "bader_charges_e": {"O114": -1.54, "O115": -1.4, "H200": 0.61}, "homo_lumo_gap_eV": {"r²SCAN+rVV10": 6.71, "HSE06-D3(BJ)": 7.25}}], "positions_Å": {"the surface after the step": "O50 4.23 -0.30 12.56; O53 1.58 0.83 13.77; Ta60 3.40 0.30 14.08; O67 7.25 -0.41 14.66; O68 7.40 1.92 15.93; O69 4.72 0.73 15.46; O70 3.28 -1.50 14.94; Ta77 6.39 0.40 16.22; O78 3.57 2.19 13.62; Ta81 4.41 -2.99 15.12; O133 5.85 1.18 18.00; O150 7.76 -0.57 17.51; O199 5.61 -1.66 16.30; H201 6.10 -2.14 16.99"}, "notes_on_the_results": {"doubts": ["Its path starts from a shallow minimum 0.39 eV above the bound molecule in r²SCAN+rVV10, so a molecule that has settled needs at least that much."]}}], "rates": {"about": "Rates are by transition-state theory, from each named method's energies on r²SCAN+rVV10's structures, with a value for each temperature. The spread is the range of the methods' logarithms. rev-vdW-DF2 and optB88-vdW are close kin, so their agreement shows little. Gases are ideal, with their translation, rigid rotation, symmetry number and spin. Calculated vibrations are r²SCAN+rVV10's harmonic ones, of the whole molecule and of the surface's light atoms that it engages. A small imaginary one counts as real, and any under 50 cm⁻¹ is raised to that. Every site is taken to cover 0.2 nm², to match the calculated one, to ignore its neighbours and to trap each molecule that strikes it while it's empty. Desorption follows from that by detailed balance. “At once” marks a constant over kT/h, about 10¹³ s⁻¹, where this theory fails and no spread is given. A reaction's rate is how fast an unreacted site is converted for good, if that were its only reaction. A layer's group that leaves as a molecule counts as lost only once it's in the gas. The rate includes the wait for a molecule, so it can't exceed the collisions, and methods that all reach that limit may still differ on the barrier. Tunnelling, other conformers and a weakly bound molecule's free gliding are left out, so the spread isn't the whole error. These are single steps on an ideal face, and not rates of growth.", "celsius": [150, 250, 350, 450], "gas_pressure_Pa": 10, "log10_collisions_with_a_site_per_second": [4.8, 4.7, 4.7, 4.7], "the_whole_molecule": {"vibrations": "calculated", "entropy_of_adsorption_J_per_mol_K_at_250_C_and_1_bar": -141, "desorption": {"log10_prefactor_per_second_at_250_C": 15.9, "arrhenius_activation_energy_eV_at_250_C": {"r²SCAN+rVV10": 0.53, "rev-vdW-DF2": 0.45, "optB88-vdW": 0.55, "HSE06-D3(BJ)": 0.45, "ωB97M-V": 0.48}, "log10_rate_constant_per_second": {"r²SCAN+rVV10": [9.5, 10.8, 11.6, 12.1], "rev-vdW-DF2": [10.5, 11.5, 12.2, 12.7], "optB88-vdW": [9.4, 10.6, 11.5, 12.1], "HSE06-D3(BJ)": [10.5, 11.6, 12.3, 12.7], "ωB97M-V": [10.2, 11.3, 12.0, 12.5], "spread": [1.1, 1.0, 0.8, 0.6]}}, "log10_share_of_sites_taken_if_it_did_not_react": {"r²SCAN+rVV10": [-4.7, -6.0, -6.9, -7.5], "rev-vdW-DF2": [-5.7, -6.8, -7.5, -8.0], "optB88-vdW": [-4.6, -5.9, -6.8, -7.4], "HSE06-D3(BJ)": [-5.7, -6.8, -7.6, -8.1], "ωB97M-V": [-5.4, -6.5, -7.3, -7.8], "spread": [1.1, 0.9, 0.8, 0.7]}}, "reactions": [{"equation": "C₄H₁₀O₃P* + H₂O → BuPO₃H₂ + OH*", "note": "No barrier was found on the path to its product.", "vibrations": "calculated", "desorption_of_its_by_product": {"log10_prefactor_per_second_at_250_C": 22.0, "arrhenius_activation_energy_eV_at_250_C": {"r²SCAN+rVV10": 1.86, "rev-vdW-DF2": 1.41, "optB88-vdW": 1.76, "HSE06-D3(BJ)": 1.87, "ωB97M-V": 1.98}, "log10_rate_constant_per_second": {"r²SCAN+rVV10": [-0.1, 4.1, 7.0, 9.0], "rev-vdW-DF2": [5.2, 8.4, 10.6, 12.2], "optB88-vdW": [1.1, 5.1, 7.8, 9.8], "HSE06-D3(BJ)": [-0.2, 4.1, 6.9, 9.0], "ωB97M-V": [-1.6, 2.9, 6.0, 8.2], "spread": [6.8, 5.5, 4.6, 4.0]}}, "log10_chance_that_a_colliding_molecule_reacts_before_it_leaves": {"r²SCAN+rVV10": [-12.7, -9.3, -7.0, -5.4], "rev-vdW-DF2": [-9.4, -6.7, -4.8, -3.5], "optB88-vdW": [-12.9, -9.5, -7.1, -5.5], "HSE06-D3(BJ)": [-14.1, -10.5, -8.0, -6.2], "ωB97M-V": [-14.9, -11.1, -8.5, -6.6], "spread": [5.5, 4.4, 3.7, 3.1]}, "log10_rate_per_site_per_second": {"r²SCAN+rVV10": [-7.9, -4.6, -2.3, -0.7], "rev-vdW-DF2": [-4.7, -2.0, -0.1, 1.2], "optB88-vdW": [-8.1, -4.7, -2.4, -0.8], "HSE06-D3(BJ)": [-9.3, -5.7, -3.3, -1.5], "ωB97M-V": [-10.1, -6.4, -3.8, -2.0], "spread": [5.4, 4.4, 3.7, 3.2]}}]}, "notes_on_the_results": {"doubts": ["The layer is crowded, in that its weakest molecule gains 0.7 eV less than a lone one in r²SCAN+rVV10. Any one molecule's loss can relieve that, so a fast loss may only thin the layer."]}, "run_times": ["r²SCAN+rVV10 relaxation, with the learned potential PET-MAD choosing the steps, 6 runs (182 to 201 atoms): 78 to 167 s each on 16 vCPUs (AMD EPYC, Intel Xeon).", "r²SCAN+rVV10 single point, with a search for lower electronic states, 8 runs (182 to 201 atoms): 144 to 314 s each on 16 vCPUs (AMD EPYC, Intel Xeon).", "r²SCAN+rVV10 relaxation of a molecule in the DFT code, with the learned potential PET-MAD choosing the steps, 2 runs (3 to 19 atoms): 14 to 45 s each on 8 vCPUs (AMD EPYC).", "r²SCAN+rVV10 single point of a molecule in the DFT code, with a search for lower electronic states, 2 runs (3 to 19 atoms): 15 to 47 s each on 8 vCPUs (AMD EPYC).", "search for the step's paths with the learned potential PET-MAD and D3(BJ) (201 atoms): 4,749 s on 32 vCPUs (Intel Xeon).", "r²SCAN+rVV10 search for saddles and their ends in the DFT code, with the learned potential PET-MAD choosing the steps (201 atoms): 6,077 s on 16 vCPUs (Intel Xeon).", "anneals by molecular dynamics, and relaxations with a learned potential, and not DFT (182 atoms): 55 s on one shared H100.", "rev-vdW-DF2 single point of a molecule in the DFT code, with a search for lower electronic states, 2 runs (3 to 19 atoms): 9 to 36 s each on 8 vCPUs (AMD EPYC, Intel Xeon).", "optB88-vdW single point of a molecule in the DFT code, with a search for lower electronic states, 2 runs (3 to 19 atoms): 16 to 36 s each on 8 vCPUs (AMD EPYC, Intel Xeon).", "HSE06-D3(BJ) single point of a molecule in the DFT code, with a search for lower electronic states (3 atoms): 10 s on 8 vCPUs (AMD EPYC).", "ωB97M-V single point of a molecule in the DFT code, with a search for lower electronic states (3 atoms): 44 s on 8 vCPUs (AMD EPYC).", "HSE06-D3(BJ) single point of a molecule in the DFT code, with a search for lower electronic states (19 atoms): 70 s on 16 vCPUs (Intel Xeon).", "ωB97M-V single point of a molecule in the DFT code, with a search for lower electronic states (19 atoms): 68 s on 16 vCPUs (AMD EPYC).", "rev-vdW-DF2 single point, with a search for lower electronic states (198 atoms): 69 s on 16 vCPUs (AMD EPYC).", "optB88-vdW single point, with a search for lower electronic states (198 atoms): 256 s on 16 vCPUs (Intel Xeon).", "HSE06-D3(BJ) single point, with a search for lower electronic states (198 atoms): 1,251 s on 16 vCPUs (Intel Xeon).", "ωB97M-V single point, with a search for lower electronic states (198 atoms): 5,466 s on 16 vCPUs (Intel Xeon).", "rev-vdW-DF2 single points on 3 structures in the DFT code, with a search for lower electronic states (201 atoms): 226 s on 16 vCPUs (AMD EPYC).", "optB88-vdW single points on 3 structures in the DFT code, with a search for lower electronic states (201 atoms): 339 s on 16 vCPUs (Intel Xeon).", "HSE06-D3(BJ) single points on 3 structures in the DFT code, with a search for lower electronic states (201 atoms): 2,514 s on 16 vCPUs (Intel Xeon).", "a run of the DFT code that needed more memory (201 atoms): 7,505 s on 16 vCPUs (AMD EPYC).", "ωB97M-V single points on 3 structures in the DFT code, with a search for lower electronic states (201 atoms): 7,997 s on 32 vCPUs (Intel Xeon).", "r²SCAN+rVV10 force constants by finite differences in the DFT code, 9 runs (182 to 201 atoms): 573 to 3,019 s each on 16 vCPUs (AMD EPYC, Intel Xeon).", "r²SCAN+rVV10 force constants by finite differences in the DFT code, 2 runs (3 to 19 atoms): 57 to 3,316 s each on 8 vCPUs (AMD EPYC, Intel Xeon)."]}